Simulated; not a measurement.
{"formula": "NaPTeO5", "space_group": "P-1", "property": "surface energy and band edges", "of": {"face": "(1 0 0)", "termination": "TeO2, with O at 0.57 Å beneath it as cut"}, "method": {"name": "r²SCAN on a slab, with HSE06 for the band edges that are marked so", "program": "dft", "known_error": "In our tests on ten faces, ionisation energies were on average 0.4 eV off in HSE06 and 0.8 in r²SCAN, and up to 1.1 and 1.7 too low (MgO), and seven faces' affinities 0.3 and 0.4 eV off on average, and up to 0.9 and 1.2; the surface energy is untested."}, "notes": ["The band edges are the crystal's own, and leave out the face's states in the gap.", "The cut breaks 9.2 Na–O (2.40 to 2.66 Å) and 4.6 Te–O (2.08 Å) bonds per nm², for the two new faces together.", "The slab is bare and stoichiometric. A learned potential (PET-OMat) chose its cut and starting positions, from which r²SCAN relaxed it, with its middle held. A reconstruction may have been missed.", "The values leave out spin–orbit coupling.", "The remaining notes are on the crystal's structure and ground state.", "The gap in r²SCAN is typically 20 to 30% too narrow, by our tests."], "values": {"surface_energy_J_per_m2": 0.37, "ionisation_energy_eV": 6.46, "electron_affinity_eV": 2.18, "ionisation_energy_hse06_eV": 6.99, "electron_affinity_hse06_eV": 1.91, "gap_at_face_eV": 4.1, "empty_surface_states_below_conduction_bottom_eV": 0.19, "tensile_surface_stress_averaged_over_directions_N_per_m": 0.1, "outer_atoms_move_out_from_slab_middle_A": {"Te": -0.12, "O": -0.1}}, "structure": {"cell": {"a": 5.637, "b": 6.529, "c": 6.834, "alpha": 103.14, "beta": 106.66, "gamma": 109.38}, "sites": [["Na", "2i", 0.1738, 0.3567, 0.1219], ["P", "2i", 0.1777, 0.3633, 0.6748], ["Te", "2i", 0.3804, 0.9443, 0.7448], ["O", "2i", 0.0396, 0.6419, 0.2397], ["O", "2i", 0.0508, 0.2121, 0.4253], ["O", "2i", 0.2612, 0.9326, 0.9795], ["O", "2i", 0.3739, 0.6099, 0.7012], ["O", "2i", 0.3769, 0.2755, 0.8015]], "relaxed_in": "r²SCAN", "starting_structure": "a calculated one from the Open Quantum Materials Database", "slab": {"atoms": 80, "thickness_A": 24.4, "surface_cell": {"a": 6.53, "b": 6.83, "gamma": 103.1}}}, "ground_state": {"method": "r²SCAN", "program": "dft", "energy_above_hull_meV_per_atom": 0, "magnetic_order": "none"}, "run_times": {"this_property": ["The learned potential PET-OMat, first guess at the structure, which DFT may not use (16 atoms): 12 s on 4 vCPUs (AMD EPYC).", "The learned potential PET-OMat, screening and relaxations of candidate slabs, 3 runs (at most 128 atoms): from 2.0 min (1 face) to 14 min (16 faces) on 16 vCPUs (AMD EPYC), summing to 18 min.", "r²SCAN relaxation in a fixed cell, 8 runs (9 k-points, cell with vacuum): from 19 s (32 atoms, 9 steps) to 44 s (80 atoms, 6 steps) on 16 vCPUs (AMD EPYC), summing to 4.2 min.", "r²SCAN single point, 8 runs (cell with vacuum): from 13 s (32 atoms, 16 k-points) to 33 s (80 atoms, 12 k-points) on 16 vCPUs (AMD EPYC), summing to 3.4 min.", "r²SCAN single point, 7 runs: from 12 s (16 atoms, 60 k-points) to 29 s (48 atoms, 4 k-points, cell with vacuum) on 4 vCPUs (AMD EPYC), summing to 2.3 min.", "r²SCAN single point with band energies, 4 runs (cell with vacuum): from 42 s (48 atoms, 16 k-points, bands at 29 k-points) to 67 s (80 atoms, 12 k-points, bands at 20 k-points) on 16 vCPUs (AMD EPYC), summing to 4.0 min.", "r²SCAN single point with band energies, 2 runs (16 atoms, 36 k-points, bands at 1 k-point): 10 to 11 s each on 4 vCPUs (AMD EPYC).", "HSE06 single point with band energies (16 atoms, 36 k-points, bands at 5 k-points): 17 s on 16 vCPUs (AMD EPYC).", "HSE06 single point, 4 runs (cell with vacuum): from 31 s (32 atoms, 6 k-points) to 43 s (48 atoms, 4 k-points) on 16 vCPUs (AMD EPYC), summing to 2.6 min.", "Together these used 8.8 vCPU-hours.", "These runs were for 4 cuts of its faces together."]}}